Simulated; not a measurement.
{"fragment": "Ti(CH3NCH2)(N(CH3)2)3", "formula": "TiC8H23N4", "face": "C49-TiSi₂(021)", "about": "Part of a network of reactions for the thermal atomic layer deposition of TiSi2 on itself. The slab was cut from the crystal at rev-vdW-DF2's lattice (a = 3.537, b = 13.585, c = 3.572 Å), and is 8.6 Å thick, with its lowest 56% of atoms held and Si outermost. In rev-vdW-DF2 it had the lowest surface energy, by only 0.1%, of 34 endings of 9 low-index faces that aren't polar, each in its smallest cell, at chemical potentials midway between those of the film's equilibria with its two neighbouring solids. In rev-vdW-DF2's tests of this slab with Cl, CO and an adatom, a finer k-mesh than the energies' moved an energy of adsorption by up to 0.010 eV (0.7%), a wider cell (where the site was the same) by 0.01 eV (0.8%), and more held layers by 0.04 eV (3.3%), where the percentages are of those energies' mean size. By rev-vdW-DF2's static energies this ending would take up more Si even at the film's Si-poor limit, so a lone fragment here binds to a face that would probably be partly covered. The solid TiSi2 of a cycle's reactions is the usual form, against which this one's static energy is -0.015 eV an atom in rev-vdW-DF2. The film is taken to be this form of the crystal, though it may grow in another, or be amorphous.", "method": "Plane-wave PAW DFT. rev-vdW-DF2 made the structures and vibrations, from starts that learned potentials proposed, and r²SCAN+rVV10, optB88-vdW and RPBE are single points on those structures. optB88-vdW is close kin to rev-vdW-DF2, so their agreement shows little, and RPBE has no dispersion, so it binds large fragments too weakly. A star marks what is adsorbed. Each fragment is alone in its cell on a clean face, where a film that grows is crowded and rough. Energies are electronic, with no zero-point energy unless they say so. The slab is Ti42Si84, with its lowest 70 atoms held, in a cell of 1.90 nm² by 27.5 Å, with a dipole correction. Its k-mesh is 2×2 shifted for structures and 2×2 shifted for energies, which are extrapolated from a Gaussian smearing of 0.2 eV. Each energy had a search for lower electronic states. rev-vdW-DF2's also tested for a magnet, and the other methods have spin only where it found one. Free molecules and solids were relaxed in rev-vdW-DF2 too, in cells and meshes of their own, and each method has one cutoff for them and the slab. Atoms count as bonded within 1.22 times the sum of their covalent radii plus 0.1 Å, and hollows of different stacking aren't told apart. Wavenumbers are with the slab held still, so by the reduced mass the stretch of a bond to one of its atoms is too low, by up to about half where that atom is much the lighter.", "search": "The learned potential PET-MAD relaxed 112 starts, which were made by docking it at random sites. It then tried 96 changes to the lowest. Another learned potential relaxed 144 more starts. DFT relaxed 4 of the proposed structures.", "known_errors": ["Against 9 binding energies of H, O and small molecules on Ru, Rh and Ir, derived from measurements, the mean absolute error was 0.33 eV (29% of the mean size) in rev-vdW-DF2, 0.49 (43%) in r²SCAN+rVV10, 0.33 (29%) in optB88-vdW and 0.29 (25%) in RPBE. In rev-vdW-DF2, all of them were too strong. RPBE's error is mostly that of NH₃ and two alkanes, which it binds too weakly or not at all. In rev-vdW-DF2, 7 differences between them of over 0.2 eV (0.61 on average) were 25% off, and 100% had the right sign. So rev-vdW-DF2 missed our pass mark (0.2 eV and 25%, with differences under 50% off and 85% right in sign). Trends between faces are barely tested. No measured case had a halogen, a precursor or a large ligand, or was on Mo or a compound.", "In all 26 whole reactions that were checked against tabulated enthalpies (of metal halides, carbonyls and RuO₄), all four methods put the way from the gaseous precursor to the film too far uphill, by a mean 1.6 to 1.9 eV a molecule (47% to 57% of the mean size). Their spread doesn't show this error, and how it's shared among the steps is unknown.", "A random 75 early fragments were searched again, about three times as hard and from another seed. In rev-vdW-DF2 that found a state over 0.1 eV lower (3% of a mean formation energy) in 6 of them, by at most 0.8 eV. The larger ones among them had had about 50 to 65 starts on PET-MAD, where later ones have 112."], "first_starts_that_became_something_else_on_PET-MAD": {"Ti(CH3NCH2)(N(CH3)2)2* + N(CH3)2*": 16, "Ti(N(CH3)2)3* + CH3NCH2*": 7, "Ti(N(CH3)2)2* + N(CH3)2* + CH3NCH2*": 2}, "formation_energy_eV": {"reaction": "Ti(solid) + 8 CH4(g) + 4 NH3(g) → Ti(CH3NCH2)(N(CH3)2)3* + 10.5 H2(g)", "rev-vdW-DF2": 3.8, "r²SCAN+rVV10": 4.33, "optB88-vdW": 3.45, "RPBE": 8.37, "range": "4.92 eV, 99% of their mean size (0.88 eV without RPBE)", "signs": "agree"}, "in_rev-vdW-DF2": {"bonded": "Ti to 3 Si and 1 Ti; C to 1 Si; N to 1 Si (×2)", "bonds_to_the_slab_Å": {"Ti1–Si(s)": [3.08, 3.1, 3.15], "Ti1–Ti(s)": [3.19], "C2–Si(s)": [1.94], "N14–Si(s)": [1.88], "N32–Si(s)": [1.84]}, "own_bonds_Å": {"Ti1–N5": 1.92, "C2–N5": 1.45, "N5–C6": 1.45, "Ti1–N14": 2.26, "C10–N14": 1.49, "N14–C15": 1.48, "Ti1–N23": 1.92, "C19–N23": 1.46, "N23–C24": 1.45, "Ti1–N32": 2.33, "C28–N32": 1.48, "N32–C33": 1.48}, "bader_charge_e": -1.25, "bader_charges_e": {"Ti1": 1.74, "C2": -0.33, "N5": -1.08, "C6": 0.34, "C10": 0.29, "N14": -1.36, "C15": 0.3, "C19": 0.33, "N23": -1.08, "C24": 0.33, "C28": 0.27, "N32": -1.39, "C33": 0.3}, "work_function_eV": {"clean": 4.95, "with_it": 3.71}, "d_band_centre_of_the_bonded_atoms_when_clean_eV": 1.01, "largest_move_of_a_slab_atom_Å": 0.32, "poses_and_their_eV_above_it_on_the_structures_mesh": [["Ti to 3 Si and 1 Ti; C to 1 Si; N to 1 Si (×2)", 0.0], ["Ti to 3 Si and 1 Ti; C to 1 Si; N to 1 Si (×2)", 0.05], ["Ti to 1 Si and 1 Ti; C to 1 Si; N to 1 Si (×2)", 0.35], ["Ti to 1 Si and 2 Ti; C to 1 Si; N to 1 Ti; N to 1 Si (×2)", 0.42]], "structure_Å": "Ti1 0.00 0.00 1.84; C2 -2.70 -0.78 1.30; H3 -3.06 -1.85 1.21; H4 -3.61 -0.21 1.57; N5 -1.70 -0.71 2.35; C6 -2.21 -1.26 3.60; H7 -3.00 -0.61 4.03; H8 -1.42 -1.39 4.34; H9 -2.67 -2.25 3.42; C10 0.45 3.05 2.62; H11 0.20 4.12 2.47; H12 1.45 2.88 2.22; H13 0.44 2.84 3.70; N14 -0.55 2.19 1.93; C15 -1.88 2.44 2.53; H16 -2.12 3.52 2.52; H17 -1.89 2.09 3.58; H18 -2.66 1.91 1.97; C19 0.54 0.39 4.63; H20 0.94 1.29 5.14; H21 0.73 -0.47 5.30; H22 -0.54 0.52 4.53; N23 1.19 0.20 3.33; C24 2.63 0.36 3.47; H25 3.04 -0.36 4.21; H26 2.87 1.38 3.83; H27 3.15 0.22 2.52; C28 -0.19 -3.21 1.82; H29 -0.37 -3.21 2.91; H30 -1.16 -3.04 1.32; H31 0.20 -4.21 1.55; N32 0.78 -2.17 1.45; C33 2.04 -2.47 2.17; H34 2.85 -1.80 1.85; H35 2.36 -3.51 1.96; H36 1.87 -2.36 3.25; Ti(s) 0.27 0.40 -1.31; Si(s) 0.94 -1.94 -0.37; Si(s) -2.13 -0.09 -0.42; Si(s) -0.45 2.59 0.09"}, "run_times": ["a search for a fragment's poses with the learned potential PET-MAD (162 atoms): 1,875 s on 16 vCPUs (AMD EPYC).", "relaxations with a learned potential, and not DFT (162 atoms): 53 s on one shared H100.", "rev-vdW-DF2 relaxation of a slab, 5 runs (126 to 162 atoms): 64 to 1,545 s each on 16 vCPUs (AMD EPYC, Intel Xeon).", "rev-vdW-DF2 single point on a slab, with a search for lower electronic states, 3 runs (126 to 162 atoms): 142 to 416 s each on 16 vCPUs (AMD EPYC, Intel Xeon).", "r²SCAN+rVV10 single point on a slab, with a search for lower electronic states, 2 runs (126 to 162 atoms): 170 to 318 s each on 16 vCPUs (AMD EPYC, Intel Xeon).", "optB88-vdW single point on a slab, with a search for lower electronic states, 2 runs (126 to 162 atoms): 111 to 140 s each on 16 vCPUs (AMD EPYC, Intel Xeon).", "RPBE single point on a slab, with a search for lower electronic states, 2 runs (126 to 162 atoms): 38 to 62 s each on 16 vCPUs (AMD EPYC).", "rev-vdW-DF2 force constants of an adsorbate by finite differences in the DFT code, 6 runs (162 atoms): 1,043 to 4,007 s each on 16 vCPUs (AMD EPYC, Intel Xeon)."]}